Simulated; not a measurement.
{"formula": "Sr2InPuO6", "space_group": "P2_1/c", "property": "magnetic ground state among collinear orders", "method": {"name": "r²SCAN+U (U = 1 eV on Pu)", "program": "dft", "known_error": "Our tests don't give its error for the magnetic order of a compound of Np or Pu, and it can choose the wrong order, or give one to a crystal that really has none."}, "notes": ["The moments are spins alone, and a site's is that within a sphere whose radius is about 0.4 of its atom's shortest bond.", "A label such as O1 counts that element's sites, in the structure's order.", "The values with spin–orbit coupling rest on a further run, with no atom moved and the spins started along c. All the others leave it out. A small change in an actinide's spin doesn't show that the coupling matters little.", "The moments on plutonium are the spins alone, without the orbital moment, which opposes the spin and is usually as large or larger. The real moments on plutonium, and their order, may be quite different, or they may vanish."], "caution": "Some of these results are doubtful; see the notes after them.", "structure": {"cell": {"a": 5.862, "b": 5.962, "c": 10.172, "beta": 125.01}, "sites": [["Sr", "4e", 0.2388, 0.0423, 0.7489], ["In", "2a", 0, 0, 0], ["Pu", "2d", 0.5, 0, 0.5], ["O", "4e", 0.1631, 0.2049, 0.4545], ["O", "4e", 0.248, 0.7106, 0.452], ["O", "4e", 0.3406, 0.0294, 0.2519]], "relaxed_in": "r²SCAN+U (U = 1 eV on Pu)", "starting_structure": "a calculated one from the Alexandria database"}, "values": {"magnetic_order": "ferromagnetic", "kind_of_order_is_decided_in_this_method": true, "net_moment_μB_per_formula_unit": 3.0, "magnetisation_T": 0.24, "site_moments_μB": {"Pu": 2.77, "O1": -0.03, "O2": -0.03, "O3": -0.03}, "with_spin_orbit": {"sizes_of_spin_moments_μB": {"Pu": 2.59}, "net_spin_moment_μB_per_formula_unit": 2.84}, "without_it_on_the_same_k_points": {"sizes_of_spin_moments_μB": {"Pu": 2.77}, "net_spin_moment_μB_per_formula_unit": 3.0}, "list_of_orders": [{"order": "parallel spins", "energy_meV_per_magnetic_atom": 0}, {"order": "spins opposed in all of the Pu–Pu pairs at 5.86 Å, half at 5.90 Å and none at 5.96 Å", "energy_meV_per_magnetic_atom": 0.6}, {"order": "spins opposed in none of the Pu–Pu pairs at 5.86 Å, half at 5.90 Å and none at 5.96 Å", "energy_meV_per_magnetic_atom": 0.7}, {"order": "spins opposed in none of the Pu–Pu pairs at 5.86 Å, half at 5.90 Å and all at 5.96 Å", "energy_meV_per_magnetic_atom": 1.0}]}, "ground_state": {"method": "r²SCAN+U", "program": "dft", "energy_above_hull_meV_per_atom": 2}, "notes_on_the_results": {"notes": ["By their coarse meshes of k-points, the list's energies can be several meV off.", "This is the lowest state found from ten collinear starts. The list's distances and energies, per Pu, are from rougher runs with fewer k-points, on the structure relaxed from parallel spins. With the full k-points, and relaxed only where that promised a gain, the best other state lies 0.9 meV per Pu higher. The list leaves out further states, from +1.0 up.", "The electrons with a U may settle in several states, and this is the lowest that a search found in this cell."]}}